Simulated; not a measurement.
{"formula": "VIrAl2", "space_group": "P4/mmm", "property": "Mössbauer parameters", "of": {"nucleus": "193Ir"}, "method": {"name": "r²SCAN", "program": "dft", "known_error": "These runs use the DFT code's usual PAW data, as the ground state did."}, "notes": ["The hyperfine field rests on the calculated magnetic order, leaves out its orbital and dipolar parts, which can be as large, and isn't given as a value. It has hardly been tested at this nucleus, and may be several times off.", "Spin–orbit coupling is left out, which can move the gradients at and beside Ir. In our tests it moved some heavy elements' by next to nothing, and Bi's in Bi₂Se₃ by over half.", "The gradients are those of the magnetic state, whose order, uneven filling of the orbitals or slight distortion can give a site a gradient or an asymmetry that the structure's symmetry forbids."], "caution": "The crystal's structure or ground state is in some doubt; see the notes after the results.", "values": {"sites": {"Ir": {"isomer_shift_mm_per_s": -0.21, "quadrupole_splitting_mm_per_s": 0.49, "Vzz_1e21_V_per_m2": 3.18, "asymmetry": 0, "Vzz_axis": "along c", "contact_hyperfine_field_T": null}}}, "structure": {"cell": {"a": 2.948, "c": 6.512}, "sites": [["V", "1a", 0, 0, 0], ["Ir", "1b", 0, 0, 0.5], ["Al", "2h", 0.5, 0.5, 0.2669]], "relaxed_in": "r²SCAN", "starting_structure": "a calculated one from the Alexandria database"}, "ground_state": {"method": "r²SCAN", "program": "dft", "energy_above_hull_meV_per_atom": 119, "magnetic_order": "antiferromagnetic"}, "notes_on_the_results": {"notes": ["The parameters are for atoms at rest. Velocities are for the γ ray of 73 keV. The splitting has the sign of eQVzz, for the ground level's tabulated quadrupole moment Q of +751 mb (Stone, IAEA, INDC(NDS)-0833, 2021).", "At Ir the calculation gives a contact hyperfine field of zero.", "By Löwdin's projections in the DFT code, Ir's d orbitals hold 8.20 electrons, and dxy + dx²−y² − (dxz + dyz)/2 − dz² is −0.07, with z along the axis of Vzz. These counts move charge from anions to cations, so they compare only between sites with like neighbours, and to about 0.03 electron. A positive imbalance makes Vzz more positive, but uneven p orbitals, which aren't counted, often outweigh it.", "The isomer shift is against Ir metal, from the density at the nucleus by a straight line that is fitted to the measured shifts of 7 sites. So few sites make the known error itself unsure, and five of them are complex ions, which we calculated in salts of our own choice.", "The remaining notes are on the crystal's structure and ground state.", "Only some starts reach its moments, and DFT often gives such a metal moments that the real one lacks, so this one's may not be real."]}, "run_times": {"this_property": ["r²SCAN single point with electric field gradients (8 atoms, 4,000 k-points, spin-polarised): 3.1 min on 4 vCPUs (Intel Xeon).", "r²SCAN single point with electric field gradients on a coarser k-mesh as a check (8 atoms, 1,728 k-points, spin-polarised): 2.8 min on 4 vCPUs (Intel Xeon).", "r²SCAN single point (8 atoms, 800 k-points, spin-polarised): 53 s on 4 vCPUs (Intel Xeon).", "Together these used 27 vCPU-minutes."]}}